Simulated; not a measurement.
{"formula": "CaCo2O4", "space_group": "Pnma", "property": "point defect", "of": {"defect": "interstitial H"}, "method": {"name": "HSE06 supercell at one k-point, with the atoms held where r²SCAN left them after a search in PBEsol, and corrected for its size", "program": "VASP 6.6.1, with our DFT code for the band gap and the permittivities, and pydefect 0.10.1 for the correction"}, "notes": ["Charges from +1 to −1 were calculated, in a supercell of 112 atoms whose images lie 10.5 Å apart. There, at one mean-value k-point, away from Γ, VASP relaxed twelve defect structures with PBEsol, and then, with r²SCAN, the best at each charge that the defect held. A relaxation stops, often at its first step in the second functional, once it is predicted to gain under 4 meV more in the first or 8 meV in the second, and that gain is counted. One that runs out of steps may have up to 50 meV left. The size correction (after Kumagai and Oba) uses a static permittivity of 11.4 to 11.6 by axis.", "Only its likeliest places were calculated, so a lower one may have been missed. Only the nearest neighbours are listed, so longer bonds may be left out. The host's Co may turn high-spin beside a defect, which wasn't sought, so lower states may have been missed.", "HSE06 may make the gap of a non-magnetic compound of Co far too wide, as it does pyrite's by over 1 eV, so levels may lie nearer one edge or both than is given.", "The remaining notes are on the crystal's structure and ground state.", "A real form can lie above another if it is made at high pressure or temperature. DFT can also misrank two forms, as r²SCAN puts rutile above anatase, and hcp Co above bcc.", "The gap in r²SCAN is typically 20 to 30% too narrow, by our tests."], "caution": "Some of these results are doubtful; see the notes after them.", "values": {"host_band_gap_eV": 3.56, "stable_charges": [1, 0], "transition_levels": [{"charges": "+1/0", "above_valence_band_eV": 1.82, "below_conduction_band_eV": 1.74}]}, "structure": {"cell": {"a": 8.763, "b": 2.899, "c": 10.244}, "sites": [["Ca", "4c", 0.2385, 0.25, 0.1638], ["Co", "4c", 0.056, 0.25, 0.3883], ["Co", "4c", 0.0844, 0.25, 0.9024], ["O", "4c", 0.0804, 0.25, 0.5719], ["O", "4c", 0.3026, 0.25, 0.8453], ["O", "4c", 0.3862, 0.25, 0.5235], ["O", "4c", 0.4681, 0.25, 0.288]], "relaxed_in": "r²SCAN", "starting_structure": "a calculated one from the Materials Project"}, "ground_state": {"method": "r²SCAN", "program": "our DFT code", "energy_above_hull_meV_per_atom": 34, "magnetic_order": "none"}, "notes_on_the_results": {"notes": ["VASP then ran HSE06 on two of the defect's structures and on the perfect cell, with the atoms held. Those are the states that were stable in r²SCAN or might become so, and the hybrid hasn't tested any other charge. The valence-band top is the perfect cell's highest level, moved by r²SCAN's step from its k-point to the true top, and the gap of 3.6 eV is HSE06's by our DFT code.", "As the Fermi level rises through the gap, the defect's charge goes from +1 to 0. (+1/0) lies 1.82 eV above the valence-band top and 1.74 eV below the conduction-band bottom. No negative state was found to be stable in the gap.", "Counting from the valence-band top, the study from r²SCAN's energies, in the same gap, has (+1/0) at 2.09 eV.", "At a charge of +1, it has 1 O at 1.00 Å. At a charge of 0, with one unpaired electron and 84% of the atoms' spin on one Co, it has 1 O at 0.99 Å.", "At a charge of 0, HSE06 leaves a force of 0.8 eV/Å, net of any in the perfect cell, on an atom, so that state might gain up to some tenths of an eV by relaxing.", "The remaining notes are on the crystal's structure and ground state.", "The crystal lies 34 meV per atom above another structure of this formula, one from the Materials Project in space group Pmmn."], "on_the_method": {"known_error": "This sort of defect wasn't checked systematically, but donors' levels deeper than 0.1 eV were 0.3 eV from measured ones on average, and anion vacancies' 0.5 eV."}}, "run_times": {"this_property": ["Our DFT code, r²SCAN single point (28 atoms, 40 k-points): 13 s on 4 vCPUs (AMD EPYC).", "Our DFT code, HSE06 single point with band energies (28 atoms, 81 k-points, bands at 4 k-points): 5.1 min on 16 vCPUs (AMD EPYC).", "Our DFT code, r²SCAN single point with band energies (28 atoms, 108 k-points, bands at 4 k-points): 30 s on 4 vCPUs (AMD EPYC).", "Our DFT code, r²SCAN DFPT Γ-point phonons, permittivity and Born charges with their ground state (28 atoms, 108 k-points, further k-points of its own for the field's response): 1.9 min on 16 vCPUs (AMD EPYC).", "pydefect, finite-size charge corrections, 13 runs: 2 to 3 s each on 4 vCPUs (AMD EPYC), summing to 35 s.", "Its runs, timed or not, include those on the perfect crystal, and the semilocal search for the defect's structures."]}}